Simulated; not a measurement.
{"formula": "MgBeO2", "space_group": "Pna2_1", "property": "point defect", "of": {"defect": "Mg vacancy"}, "method": {"name": "r²SCAN supercell at one k-point, searched from several starting structures in PBEsol, corrected for its size, and set against HSE06's band edges", "program": "VASP 6.6.1, with our DFT code for the band edges and the permittivity, and pydefect 0.10.1 for the correction", "known_error": "This sort of defect wasn't checked systematically, but donors' levels deeper than 0.1 eV were 0.4 eV from measured ones on average, and anion vacancies' 0.6 eV, and localised holes were up to 0.8 eV too deep; formation energies were 0.5 eV off for Schottky and Frenkel pairs, nearly all in halides, and a like calculation of neutral oxygen vacancies was 0.8 eV off."}, "notes": ["Charges from +4 to −2 were calculated, in a supercell of 128 atoms whose images lie 11.1 Å apart. There, at one mean-value k-point, away from Γ, VASP relaxed 59 defect structures with PBEsol, and then, with r²SCAN, the best at each charge that the defect held. A relaxation stops, often at its first step in the second functional, once it is predicted to gain under 4 meV more in the first or 8 meV in the second, and that gain is counted. One that runs out of steps may have up to 50 meV left. The size correction (after Kumagai and Oba) uses a static permittivity of 6.5 to 7.8 by axis.", "At a charge of 0 or above, the vacancy's holes can bond the anions around it in many ways. So further starting structures brought those anions together, or moved one towards the empty site. The most promising new structures, if any, were also relaxed in r²SCAN, and count where it finds them clearly lower. A still lower one isn't ruled out.", "The remaining notes are on the crystal's structure and ground state.", "The gap in r²SCAN is typically 20 to 30% too narrow, by our tests."], "caution": "Some of these results are doubtful; see the notes after them.", "values": {"host_band_gap_eV": 6.55, "stable_charges": null, "transition_levels": [{"charges": "0/-1", "above_valence_band_eV": null, "below_conduction_band_eV": null}, {"charges": "-1/-2", "above_valence_band_eV": 2.98, "below_conduction_band_eV": 3.57, "kind": "hole localised at the defect"}], "formation_energy_with_fermi_level_at_valence_band_top_eV": {"+3": 1.61, "+2": 1.75, "+1": 2.58, "0": null, "-1": 4.48, "-2": 7.46}, "formation_energy_with_fermi_level_in_mid_gap_eV": 0.91, "growth_for_these_energies": {"favours_the_defect": "most", "chemical_potentials_from_elements_at_0_K_eV": {"Mg": -4.85}, "in_equilibrium_with": ["the phases into which the crystal would decompose, in its place", "O₂ gas at 1000 K and 1 bar", "solid MgO from the Materials Project"]}, "opposite_growth": {"chemical_potentials_from_elements_at_0_K_eV": {"Mg": 0.0}, "in_equilibrium_with": ["the phases into which the crystal would decompose, in its place", "elemental Mg"], "adds_to_formation_energy_eV": 4.85}, "unpaired_electrons": {"-1": 1, "-2": 0}, "capture_of_a_carrier": {"charge_before": -1, "captures": "electron", "zero_phonon_line_eV": 3.57, "relaxation_energy_eV": 1.28, "mean_phonon_energy_meV": 93, "huang_rhys_factor": 13.8, "classical_barrier_to_nonradiative_capture_eV": 1.02, "emission_peak_if_radiative_eV": 2.29, "emission_width_at_300_K_eV": 0.83}}, "structure": {"cell": {"a": 5.135, "b": 6.017, "c": 4.679}, "sites": [["Mg", "4a", 0.099, 0.1213, 0], ["Be", "4a", 0.0703, 0.6247, 0.0152], ["O", "4a", 0.0468, 0.5982, 0.3634], ["O", "4a", 0.1083, 0.1504, 0.4261]], "relaxed_in": "r²SCAN", "starting_structure": "a calculated one from the Alexandria database"}, "ground_state": {"method": "r²SCAN", "program": "our DFT code", "energy_above_hull_meV_per_atom": 103, "magnetic_order": "none"}, "notes_on_the_results": {"notes": ["Aligned by the mean electrostatic potential, HSE06's valence-band top lies 0.84 eV below r²SCAN's, and its conduction-band bottom 0.15 eV above r²SCAN's, whose gap is 5.56 eV with the supercell's settings. Unless it is said below, a deep level stays put while those edges move, so its depth changes by that edge's shift.", "The level (0/−1) isn't given: a further hole may well be held like the one before it, but this method can't show how deeply. At the level (−1/−2) the hole is localised on a single O (one with 2 Be and 1 Mg neighbours). Its energy is taken from the orbital that it empties, in the distorted cell with that orbital filled, since r²SCAN would spread it out, and moves with the valence-band top from r²SCAN to HSE06.", "At a charge of −2, its 4 nearest O (at first 1.93 to 2.00 Å away) move about 0.2 Å outwards. At a charge of +1, with one unpaired electron and 81% of the atoms' spin on two O, one O atom nearby moves 1.6 Å, into the empty site, and then has 1 O at 1.44 Å. At a charge of +2, one O atom nearby moves 1.8 Å, into the empty site, and then has 2 O at 1.45 to 1.53 Å. At a charge of +3, with one unpaired electron and 61% of the atoms' spin on one O, one O atom nearby moves 2.2 Å, into the empty site, and then has 2 O at 1.47 Å. At a charge of −1 the defect has the localised hole. 82% of its orbital is on one O, with 7% on another O nearby. The first O's 2 bonds to Be, of 1.56 Å, lengthen by 0.12 Å, and its bond to Mg, of 1.88 Å, lengthens by 0.08 Å.", "At a charge of +4 it or the atoms near it can rearrange, but the best such structure that was found misses being stable by 0.67 eV where it comes nearest: one O atom nearby moves 1.8 Å, into the empty site, and then has 2 O at 1.34 to 1.50 Å, while one other O atom moves 1.7 Å towards the site, and 4 atoms have between them formed 3 O–O bonds of 1.34 to 1.50 Å.", "These energies put the crystal 103 meV per atom above its competing phases of other formulas, so it is taken as level with them, which narrows the chemical potentials' range or fixes them.", "At a charge of −1 the defect can capture an electron from the conduction-band bottom, which frees 3.57 eV. The atoms then move, by 1.6 amu^½ Å in mass-weighted distance, and give 1.28 eV to phonons, so the emission peaks at 2.29 eV. Of that relaxation, 0.38 eV is the correction for the cell's size, mostly for the ions' polarisation beyond it. The motion and its forces are only those within the cell. By the forces that set off that motion, the phonons' mean energy is 93 meV, and so the Huang–Rhys factor is 14. That makes the band 0.81 eV wide at half its height in the cold, and 0.83 eV at 300 K. The two states' parabolas cross 1.0 eV up, which is the classical barrier to capture without light. Any error in HSE06's gap passes into these energies. Stiff modes rule the phonons' mean energy, so the Huang–Rhys factor is a lower bound. In our tests in GaN, this method's emission peaks were 0.15 to 0.9 eV too low.", "These further numbers aren't settled. A state at a charge of 0 isn't counted, since this method can't put a further, loosely held hole on the same footing as the trapped first one. If it is counted, then by r²SCAN's own states, at +4, +3, +2, +1, 0, −1 and −2, without the trapped one, (+1/0) lies 1.12 eV above the valence-band top, and (0/−1) lies 1.56 eV above the valence-band top.", "By this method a hole also traps itself in the perfect crystal, by 0.82 eV, so no more than the rest of its depth binds it to the defect. Whether a charge more positive than 0 is stable isn't known, since that turns on an energy that this method can't give.", "These numbers aren't settled, and are only for information. The charges that came out stable are +3, +2, +1, −1 and −2. With the Fermi level at the valence-band top, the formation energy came out at 2.28 eV at a charge of +4 and 4.23 eV or less at 0. A bound isn't a run's energy, but that of the next charge with a weakly bound carrier added. Counted from the valence-band top, the runs put the level (+3/+2) at 0.14 eV, the level (+2/+1) at 0.83 eV and the level (+1/−1) at 0.94 eV.", "O₂ is taken as no richer than at 1000 K and 1 bar, and all else is at 0 K. With the Fermi level less than 2.82 eV below the conduction-band bottom its energy is below zero, so it would form until it had pushed the Fermi level back. No growth is in equilibrium with so unstable a crystal. Its own atoms' chemical potentials are on average 0.10 eV higher than those that are used, and one element's may be many times that, which would shift the formation energies, but not the levels.", "The size correction reaches 1.9 eV, so the energy at a charge of +3 is less sure. Only the nearest neighbours are listed, so longer bonds may be left out. HSE06 often makes so wide a gap too narrow, by a few tenths of an eV or, in the widest, by over 2 eV, so levels may lie further from one edge or both than is given, and one just inside the true gap may be missed. The edges' error also passes into the formation energies of charged states, and of those with a shallow or localised carrier."]}, "run_times": {"this_property": ["Our DFT code, r²SCAN single point (16 atoms, 72 k-points): 13 s on 4 vCPUs (Intel Xeon).", "Our DFT code, HSE06 single point with band energies (16 atoms, 36 k-points, bands at 1 k-point): 20 s on 16 vCPUs (Intel Xeon).", "Our DFT code, r²SCAN single point with band energies (16 atoms, 180 k-points, bands at 4 k-points): 17 s on 4 vCPUs (Intel Xeon).", "Our DFT code, r²SCAN DFPT Γ-point phonons, permittivity and Born charges with their ground state (16 atoms, 72 k-points, further k-points of its own for the field's response): 23 s on 16 vCPUs (AMD EPYC).", "pydefect, finite-size charge corrections, 64 runs: 2 to 5 s each on 4 vCPUs, summing to 3.1 min.", "Its runs, timed or not, include those on the perfect crystal, and any on an element, but not those behind its hull of competing phases."]}}